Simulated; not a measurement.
{"formula": "Ga2Se3", "space_group": "P6_122", "property": "band gap under pressure", "method": {"name": "r²SCAN+rVV10, from cells of slightly less and more volume with the shape and atoms relaxed, at 0 K", "program": "dft", "known_error": "In our tests of r²SCAN on nine mostly stiff crystals without moments, the gap's dE/d ln V was on average 1.0 eV from the measured one and its dE/dP 7 meV per GPa, though a soft crystal's error per GPa can be many times that."}, "notes": ["The remaining notes are on the crystal's structure and ground state.", "The gap in r²SCAN+rVV10 is typically 20 to 30% too narrow, by our tests."], "caution": "The crystal's structure or ground state is in some doubt; see the notes after the results.", "structure": {"cell": {"a": 6.699, "c": 19.153}, "sites": [["Ga", "12c", 0.0078, 0.3139, 0.0279], ["Se", "6a", 0.6453, 0, 0], ["Se", "12c", 0.0449, 0.3512, 0.1572]], "relaxed_in": "r²SCAN+rVV10", "starting_structure": "a guess, made by putting other elements into another crystal's structure, and relaxing or resizing it with learned potentials"}, "values": {"gap_slope_with_pressure_meV_per_GPa": 102, "gap_slope_with_log_volume_eV": -3.76, "least_direct_gap_slope_with_log_volume_eV": -3.76, "hydrostatic_bulk_modulus_GPa": 36.9}, "measured": ["Measured on Ga2Se3 (Cc): bulk modulus 51 GPa (powder, high-pressure X-ray diffraction)."], "ground_state": {"method": "r²SCAN+rVV10", "program": "dft", "energy_above_hull_meV_per_atom": 34, "band_gap_eV": 1.61, "magnetic_order": "none"}, "notes_on_the_results": {"notes": ["With 2% less and more volume (steps of 0.02 in ln V), and the shape and atoms relaxed, the pressure changes by +0.78 and −0.70 GPa, which is a bulk modulus of 36.9 GPa. Each 1% of volume changes a by 0.26% and c by 0.48%.", "The r²SCAN+rVV10 gap changes by +76 meV when squeezed and by −75 meV when stretched, so dE/d ln V is −3.76 eV and dE/dP is 101.9 meV per GPa.", "The gap stays direct, so the least direct gap has nearly the same slope.", "The remaining notes are on the crystal's structure and ground state.", "The crystal lies 34 meV per atom above another structure of this formula, a measured one (COD 2020137) in space group Cc."]}, "run_times": {"this_property": ["r²SCAN+rVV10 relaxation in a fixed cell, 5 runs (30 atoms, 72 k-points): from 51 s (2 steps) to 1.7 min (4 steps) on 16 vCPUs (Intel Xeon), summing to 6.2 min.", "r²SCAN+rVV10 single point with band energies, 3 runs (30 atoms, 32 k-points, bands at 20 k-points): 32 to 51 s each on 16 vCPUs (Intel Xeon), summing to 2.1 min.", "Together these used 2.2 vCPU-hours."]}}